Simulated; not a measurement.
{"formula": "LiPdH", "space_group": "P4/mmm", "property": "band gap", "method": {"name": "HSE06, without phonons or spin–orbit coupling", "program": "dft", "known_error": "In our tests HSE06 closed several narrow gaps, of up to 0.3 eV, and an optical one of 0.75 eV. A zero can also be false where the real crystal has a lower symmetry."}, "values": {"band_gap_eV": 0.0}, "structure": {"cell": {"a": 2.776, "c": 3.928}, "sites": [["Li", "1a", 0, 0, 0], ["Pd", "1d", 0.5, 0.5, 0.5], ["H", "1b", 0, 0, 0.5]], "relaxed_in": "r²SCAN", "starting_structure": "a calculated one from the Materials Project"}, "ground_state": {"method": "r²SCAN", "program": "dft", "energy_above_hull_meV_per_atom": 17, "band_gap_eV": 0.0, "magnetic_order": "none"}, "notes_on_the_results": {"notes": ["The remaining notes are on the crystal's structure and ground state.", "The crystal lies 17 meV per atom above another structure of this formula, one from our own calculations in space group P4/mmm too but with its atoms arranged differently."]}, "run_times": {"this_property": ["HSE06 single point with band energies (3 atoms, 500 k-points, bands at 5 k-points): 20 s on 16 vCPUs (AMD EPYC).", "HSE06 single point (3 atoms, 500 k-points): 8 s on 16 vCPUs (AMD EPYC).", "Together these used 7.5 vCPU-minutes."]}}